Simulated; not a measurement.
{"formula": "NaAgPuBr6", "space_group": "P-31c", "property": "magnetic ground state among collinear orders", "method": {"name": "r²SCAN+U (U = 1 eV on Pu)", "program": "dft", "known_error": "Our tests don't give its error for the magnetic order of a compound of Np or Pu, and it can choose the wrong order, or give one to a crystal that really has none."}, "notes": ["The moments are spins alone, and a site's is that within a sphere whose radius is about 0.4 of its atom's shortest bond.", "The values with spin–orbit coupling rest on a further run, with no atom moved and the spins started along c. All the others leave it out. A small change in an actinide's spin doesn't show that the coupling matters little.", "The moments on plutonium are the spins alone, without the orbital moment, which opposes the spin and is usually as large or larger. The real moments on plutonium, and their order, may be quite different, or they may vanish. With five 5f electrons plutonium's real moment is about 1 μB at most, and with six it is zero, so a larger spin here doesn't mean a larger real moment."], "caution": "Some of these results are doubtful; see the notes after them.", "structure": {"cell": {"a": 7.096, "c": 12.877}, "sites": [["Na", "2c", "1/3", "2/3", 0.25], ["Ag", "2b", 0, 0, 0], ["Pu", "2d", "2/3", "1/3", 0.25], ["Br", "12i", 0.0194, 0.3485, 0.6232]], "relaxed_in": "r²SCAN+U (U = 1 eV on Pu)", "starting_structure": "a calculated one from the Alexandria database"}, "values": {"magnetic_order": "ferromagnetic", "kind_of_order_is_decided_in_this_method": false, "net_moment_μB_per_formula_unit": 4.0, "magnetisation_T": 0.17, "site_moments_μB": {"Pu": 4.09, "Br": -0.04}, "with_spin_orbit": {"sizes_of_spin_moments_μB": {"Pu": 3.87}, "net_spin_moment_μB_per_formula_unit": 3.87}, "without_it_on_the_same_k_points": {"sizes_of_spin_moments_μB": {"Pu": 4.09}, "net_spin_moment_μB_per_formula_unit": 4.0}, "list_of_orders": [{"order": "parallel spins", "energy_meV_per_magnetic_atom": 0}, {"order": "spins opposed in 2/3 of the Pu–Pu pairs at 7.10 Å and 1/3 at 7.63 Å", "energy_meV_per_magnetic_atom": 0.5}, {"order": "spins opposed in 2/3 of the Pu–Pu pairs at 7.10 Å and half at 7.63 Å", "energy_meV_per_magnetic_atom": 0.8}, {"order": "spins opposed in none of the Pu–Pu pairs at 7.10 Å and half at 7.63 Å", "energy_meV_per_magnetic_atom": 0.8}]}, "ground_state": {"method": "r²SCAN+U", "program": "dft", "energy_above_hull_meV_per_atom": 17}, "notes_on_the_results": {"notes": ["By their coarse meshes of k-points, the list's energies can be several meV off.", "The magnetic order is undecided, since the lowest states are too close to rank with confidence. One of them has opposed spins and no net moment, and the values are for another. The spins lie 7.1 Å or more apart and hardly couple, so they would be paramagnetic at all but the lowest temperatures.", "This is the lowest state found from six collinear starts. The list's distances and energies, per Pu, are from rougher runs with fewer k-points, on the structure relaxed from parallel spins. With the full k-points, and relaxed only where that promised a gain, the best other state lies 0.6 meV per Pu higher. In the rougher runs, an opposed order at +1.7 meV per Pu has a gap in r²SCAN+U that is 0.08 eV wider than parallel spins'. The list leaves out further states, from +1.1 up.", "The electrons with a U may settle in several states, and this is the lowest that a search found in this cell."]}}